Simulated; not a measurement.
{"formula": "Rb5Pu3O12", "space_group": "P-62m", "property": "relaxed structure and formation energy", "method": {"name": "r²SCAN+U (U = 1 eV on Pu)", "program": "dft", "known_error": "On 18 oxides and halides of Np and Pu in our tests, each left out of the fit of its elements' energies, it missed measured formation enthalpies by 0.04 eV per atom on average, but, partly against estimated enthalpies, it put some halides 0.05 to 0.27 too low."}, "notes": ["A learned potential took the relaxation's first steps, and DFT finished it. No distortion of lower symmetry was looked for, except any that an order of spins or orbitals brings, so the crystal may be unstable against one.", "The values with spin–orbit coupling rest on a further run, with no atom moved and the spins started along c. All the others leave it out.", "The hull is built from a list of measured and predicted phases of these elements, in the same method. Most of those were relaxed by a learned potential and then loosely by DFT, which in a few left the potential's cell as it was.", "The energies of the metals with a U, and of O₂, F₂ and Cl₂, each have a shift that is fitted to measured formation enthalpies.", "The density takes Pu's mass number as 244.", "The states at the Fermi level are averaged over about 0.1 eV.", "A label such as Rb1 counts that element's sites, in the structure's order.", "The formation energy is relative to bcc Rb, Pu's fitted energy and O₂'s fitted energy.", "Our list of phases has no other structure of this formula, so none was compared.", "The moments on plutonium are the spins alone, without the orbital moment, which opposes the spin and is usually as large or larger. The real moments on plutonium, and their order, may be quite different, or they may vanish.", "Plutonium has no stable isotope, so this crystal is radioactive.", "The formation energy isn't corrected for spin–orbit coupling.", "r²SCAN+U can choose the wrong magnetic order, or give one to a crystal that really has none."], "caution": "Some of these results are doubtful; see the notes after them.", "structure": {"cell": {"a": 11.193, "c": 3.482}, "sites": [["Rb", "2c", "1/3", "2/3", 0], ["Rb", "3f", 0.2811, 0, 0], ["Pu", "3g", 0.658, 0, 0.5], ["O", "3f", 0.5398, 0, 0], ["O", "3f", 0.7748, 0, 0], ["O", "6k", 0.1909, 0.7575, 0.5]], "relaxed_in": "r²SCAN+U (U = 1 eV on Pu)", "before_relaxation": {"source": "a calculated one from the Alexandria database", "space_group": "P-62m", "cell": {"a": 11.354, "c": 3.492}, "sites": [["Rb", "2c", "1/3", "2/3", 0], ["Rb", "3f", 0.2832, 0, 0], ["Pu", "3g", 0.6603, 0, 0.5], ["O", "3f", 0.545, 0, 0], ["O", "3f", 0.7749, 0, 0], ["O", "6k", 0.1915, 0.7598, 0.5]]}}, "values": {"formation_energy_eV_per_atom": -2.396, "energy_above_hull_meV_per_atom": 22, "band_gap_eV": 0.0, "states_at_fermi_level_per_eV_per_atom": 0.05, "unenhanced_sommerfeld_coefficient_mJ_per_K2_per_mol_of_atoms": 0.11, "density_g_per_cm3": 5.94, "volume_Å3_per_atom": 18.89, "magnetic_order": "ferromagnetic", "kind_of_order_is_decided_in_this_method": false, "net_moment_μB_per_formula_unit": 5.0, "band_gap_with_spin_orbit_eV": 0.0, "states_at_fermi_level_with_spin_orbit_per_eV_per_atom": 0.05, "dimensions_of_bonding": 3, "is_polar": false, "nearest_neighbours_Å": {"Pu–O": 1.85, "Rb–O": 2.87}, "neighbours": {"Rb1": "9 O (6 at 2.87 and 3 at 3.26 Å)", "Rb2": "7 O (2 at 2.88, 1 at 2.90 and 4 at 2.95 Å)", "Pu": "6 O (2 at 1.85, 2 at 2.18 and 2 at 2.19 Å, the nearest two 177° apart) [PuO₆ octahedron, uneven bonds, angles 74 to 106°]", "O1": "2 Pu at 2.19 Å (106° apart) and 3 Rb (1 at 2.90 and 2 at 3.26 Å)", "O2": "2 Pu at 2.18 Å (106° apart) and 2 Rb at 2.88 Å", "O3": "1 Pu at 1.85 Å and 4 Rb (2 at 2.87 and 2 at 2.95 Å)"}, "shortest_distances_of_other_pairs_Å": {"Rb–Rb": 3.48, "Pu–Pu": 3.48, "Rb–Pu": 3.94}, "lowest_mixture_of_other_formulas": [{"formula": "Rb2PuO4", "space_group": "I4/mmm", "share_of_atoms": 0.583, "formation_energy_eV_per_atom": -2.441, "structure_is_from": "the Materials Project"}, {"formula": "Rb2Pu2O7", "space_group": "P-1", "share_of_atoms": 0.367, "formation_energy_eV_per_atom": -2.572, "structure_is_by_analogy": true}, {"formula": "RbO2", "space_group": "I4/mmm", "share_of_atoms": 0.05, "formation_energy_eV_per_atom": -1.022, "structure_is_from": "the Materials Project"}], "energy_above_that_mixture_meV_per_atom": 22}, "notes_on_the_results": {"notes": ["Through its 6 O, Pu shares edges with 2 Pu. That count leaves out Rb.", "The relaxed crystal is itself among the listed phases, one from Alexandria.", "The magnetic order is undecided, since the lowest states are too close to rank with confidence.", "Occupations of the f shells' natural orbitals, out of 1 for each spin, with U = 1 eV on Pu: Pu, majority 0.99, 0.85, 0.62, 0.38, 0.31, 0.19, 0.14 and minority 0.49, 0.26, 0.24, 0.16, 0.11, 0.10, 0.01. These 5f orbitals are found without spin–orbit coupling, which would mix them, so the real states are combinations of them.", "The electrons with a U may settle in several states, and this is the lowest that a search found in this cell.", "Its electrons could fill whole bands, but these overlap the next by at least 1.58 eV.", "The crystal comes out as a metal with its U, which suits insulators: a U favours moments, and an order of charges or orbitals that would open a gap can be missed."]}, "run_times": {"relaxation_and_ground_state": ["The learned potential PET-OMat, first guess at the structure, which DFT may not use (20 atoms): 7 s on 4 vCPUs (AMD EPYC).", "r²SCAN+U single point, 15 runs (20 atoms): from 46 s (24 k-points, spin-polarised, light settings) to 11 min (28 k-points, spin-polarised) on 4 vCPUs (Intel Xeon), summing to 33 min.", "r²SCAN+U single point, 16 runs (spin-polarised): from 25 s (20 atoms, 28 k-points) to 14 min (80 atoms, 36 k-points, light settings) on 16 vCPUs, summing to 38 min.", "r²SCAN+U single point (40 atoms, 252 k-points, spin-polarised): 7.0 min on 32 vCPUs (Intel Xeon).", "r²SCAN+U search for the lowest filling of the orbitals, 2 runs (20 atoms, 20 k-points, spin-polarised, light settings): 46 s to 12 min each on 4 vCPUs (Intel Xeon).", "r²SCAN+U relaxation, 2 runs (spin-polarised): 6.2 min (20 atoms, 176 k-points, 6 steps) and 9.8 min (40 atoms, 96 k-points, 7 steps) on 16 vCPUs (Intel Xeon).", "r²SCAN+U single point with band energies, 2 runs (20 atoms, 504 k-points, spin-polarised): 66 s (bands at 6 k-points) and 3.5 min (bands at 82 k-points) on 16 vCPUs.", "r²SCAN+U single point with density of states (20 atoms, 81 k-points, 648-point k-mesh for the density of states, spin-polarised): 91 s on 16 vCPUs (Intel Xeon).", "r²SCAN+U+SOC single point with density of states (20 atoms, 81 k-points, 648-point k-mesh for the density of states): 14 min on 16 vCPUs (Intel Xeon).", "Together these used 27 vCPU-hours."]}}